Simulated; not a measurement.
{"formula": "Tl2Cd2(SO4)3", "space_group": "P2_13", "property": "relaxed structure and ground state", "method": {"name": "revPBE+D3", "program": "dft", "in_general": "The crystal is relaxed with density functional theory in a plane-wave PAW code, using revPBE+D3, with spin. That is revPBE, a GGA functional, with the D3(BJ) correction for dispersion forces. DFT starts from a learned potential's guess (PET-MAD or PET-OMat) where that lies near the starting structure, and from the starting structure too where the guess goes far. A few collinear magnetic orders are tried wherever a moment survives, and the relaxation keeps the starting symmetry unless such an order lowers it. All this is at 0 K, for perfectly ordered crystals, without zero-point energy, spin–orbit coupling or a Hubbard U.", "caveats": ["Spin–orbit coupling, which is left out, may narrow this gap. In our tests on 202 insulators with thallium, pooled over methods from PBE and r²SCAN to hybrids and G₀W₀, it took 0.15 eV off the gap in the median, and up to 1.0."]}, "caution": "Some of these results are doubtful; see the notes after them.", "structure": {"cell": {"a": 10.575}, "sites": [["Tl", "4a", 0.0571, 0.0571, 0.0571], ["Tl", "4a", 0.8146, 0.8146, 0.8146], ["Cd", "4a", 0.3355, 0.3355, 0.3355], ["Cd", "4a", 0.5839, 0.5839, 0.5839], ["S", "12b", 0.0181, 0.2244, 0.3773], ["O", "12b", 0.0123, 0.5914, 0.1646], ["O", "12b", 0.0029, 0.0529, 0.7545], ["O", "12b", 0.0257, 0.8136, 0.2228], ["O", "12b", 0.0974, 0.8441, 0.736]], "relaxed_in": "revPBE+D3", "starting_structure": "a measured one from the Crystallography Open Database", "before_relaxation": {"space_group": "P2_13", "cell": {"a": 10.421}, "sites": [["Tl", "4a", 0.0518, 0.0518, 0.0518], ["Tl", "4a", 0.8175, 0.8175, 0.8175], ["Cd", "4a", 0.3322, 0.3322, 0.3322], ["Cd", "4a", 0.5896, 0.5896, 0.5896], ["S", "12b", 0.0141, 0.2222, 0.3758], ["O", "12b", 0.0001, 0.5958, 0.1732], ["O", "12b", 0.0121, 0.061, 0.741], ["O", "12b", 0.038, 0.8161, 0.218], ["O", "12b", 0.0981, 0.8553, 0.747]]}}, "values": {"volume_Å3_per_atom": 15.56, "density_g_per_cm3": 5.18, "formation_energy_eV_per_atom": -1.343, "band_gap_eV": 4.17, "least_direct_gap_eV": 4.18, "magnetic_order": "none"}, "measured": ["Measured at 295 K: a = 10.421 Å (Guelylah et al., Acta Crystallographica C, 1996; COD 2005699). The relaxed volume is 4.5% larger. In the measured cell, the relaxed fractional coordinates put every atom within 0.19 Å of its measured place."], "notes_on_the_results": {"notes": ["Relaxed Tl₂Cd₂(SO₄)₃: space group P2_13, 76 atoms in the primitive cell, 15.56 Å³ per atom, 5.18 g/cm³", "Neighbours: Tl1 has 9 O (3 at 3.05, 3 at 3.13 and 3 at 3.25 Å) [3 more O at 3.68 Å]. Tl2 has 15 O at 3.12 to 3.45 Å. Cd1 has 6 O (3 at 2.28 and 3 at 2.33 Å) [CdO₆ octahedron, angles 82 to 98°]. Cd2 has 6 O (3 at 2.28 and 3 at 2.39 Å) [CdO₆ octahedron, angles 86 to 96°]. S has 4 O (2 at 1.49 and 2 at 1.51 Å). O1 and O3 have 1 S at 1.49 to 1.51 Å, 1 Cd at 2.28 to 2.39 Å (S–O–Cd 124 to 166°) and 2 Tl at 3.05 to 3.37 Å. O2 has 1 S at 1.51 Å, 1 Cd at 2.33 Å (S–O–Cd 144°) and 3 Tl (1 at 3.25, 1 at 3.27 and 1 at 3.45 Å). O4 has 1 S at 1.49 Å, 1 Cd at 2.28 Å (S–O–Cd 143°) and 1 Tl at 3.12 Å. The shortest Tl–S distance is 3.60 Å.", "Formation energy: −1.343 eV per atom, from hcp Tl (space group P6_3/mmc), hcp Cd (space group P6_3/mmc), orthorhombic S₈ (space group Fddd) and O₂ molecules.", "D3's coefficients for Tl aren't steady in this crystal. As its lengths go from 85% to 102%, their change moves D3's energy by 89 meV per atom, by the program s-dftd3. In our tests of HSE06+D3, crystals in which it moved by over 8 meV per atom typically came out 2% larger in volume than in r²SCAN+rVV10, and others 3% smaller. So this cell and its energy may be false.", "Magnetism: no moments survive from a start with parallel spins.", "Band gap (revPBE+D3): 4.17 eV, indirect, from a point near k = (0.17, 0.17, 0.17) to Γ. At their nearest, the two edges' k-points lie 0.17 Å⁻¹ apart. The least direct gap is 4.18 eV, at a point near k = (0.06, 0.06, 0.06). Spin–orbit coupling, which is left out, may narrow this gap. In our tests on 202 insulators with thallium, pooled over methods from PBE and r²SCAN to hybrids and G₀W₀, it took 0.15 eV off the gap in the median, and up to 1.0. Here k is in the reciprocal axes of the conventional cell."], "on_the_method": {"caveats": ["D3's coefficients for Tl aren't steady in this crystal. As its lengths go from 85% to 102%, their change moves D3's energy by 89 meV per atom, by the program s-dftd3. In our tests of HSE06+D3, crystals in which it moved by over 8 meV per atom typically came out 2% larger in volume than in r²SCAN+rVV10, and others 3% smaller. So this cell and its energy may be false.", "D3's coefficients change steeply with this crystal's size, which may have given it a false cell, energy, modulus or magnetic order."]}}, "run_times": {"this_calculation": ["The learned potential PET-MAD, first guess at the structure, which DFT may not use (76 atoms): 19 s on 4 vCPUs (AMD EPYC).", "revPBE+D3 single point (76 atoms, 3×3×3 k-mesh, spin-polarised): 1.8 min on 16 vCPUs (Intel Xeon).", "revPBE+D3 relaxation, 2 runs (76 atoms): 60 s (32 k-points, 2 steps) and 5.2 min (3×3×3 k-mesh, 18 steps) on 16 vCPUs (AMD EPYC).", "revPBE+D3 single point with band energies, 2 runs (76 atoms, 3×3×3 k-mesh): 58 s (bands at 9 k-points) and 1.7 min (bands at 19 k-points) on 16 vCPUs (AMD EPYC).", "s-dftd3, D3 dispersion energies at several volumes (76 atoms): 1 s on 4 vCPUs (AMD EPYC).", "Together these used 2.8 vCPU-hours."]}}